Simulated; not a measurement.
{"formula": "Fe3P", "space_group": "I-4", "property": "the elastic constants, and the bulk, shear and Young's moduli", "method": {"name": "small strains, starting from the crystal as relaxed in r²SCAN", "program": "our DFT code", "run_in": "r²SCAN", "as_run": ["Our DFT code strained the relaxed crystal, in r²SCAN."], "in_general": "The cell is strained slightly along each independent direction, its atoms are relaxed, and the elastic constants are read from the stresses, in the ground state's own method and magnetic order. The moduli are Hill's means for a dense polycrystal at 0 K. They say how a perfect crystal gives at first, and nothing of when it yields or breaks. Our DFT code, VASP or ABINIT gives the forces and stresses, and our own scripts fit the constants to them. Outside our DFT code they also relax the atoms, and they correct VASP's stress for its cutoff."}, "notes": ["Our DFT code strained the relaxed crystal, in r²SCAN."], "values": {"bulk_modulus_in_GPa": 179, "shear_modulus_in_GPa": 74, "Young's_modulus_in_GPa": 194}, "structure": {"cell": {"a": 9.115, "c": 4.377}, "sites": [["Fe", "8g", 0.0121, 0.1422, 0.2465], ["Fe", "8g", 0.0855, 0.5991, 0.0123], ["Fe", "8g", 0.1859, 0.7121, 0.4904], ["P", "8g", 0.0252, 0.2086, 0.7445]], "relaxed_in": "r²SCAN", "starting_structure": "a calculated one from the Materials Project"}, "notes_on_the_results": {"notes": ["Elastic constants in GPa (atoms relaxed under strains of about 2%, x along a and y in the plane of a and b): C₁₁ = 245, C₁₂ = 175, C₁₃ = 120, C₃₃ = 286, C₄₄ = 83.7, C₆₆ = 109, C₁₆ = 5.5.", "A polycrystal, by Hill's mean: bulk modulus 179 GPa, shear modulus 73.5 GPa, Young's modulus 194 GPa, Poisson's ratio 0.32."]}, "run_times": {"this_calculation": ["Our DFT code, r²SCAN relaxation in a fixed cell for the elastic constants, 5 runs (16 atoms, 11×11×11 k-mesh, spin-polarised): from 10 min (6 steps) to 2.0 h (8 steps) on 16 vCPUs, summing to 4.4 h."]}}